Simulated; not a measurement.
{"formula": "ScCoSi3", "space_group": "Cmmm", "property": "orbital make-up of the electronic states", "method": {"name": "r²SCAN, with Löwdin's projections of the states", "program": "our DFT code", "known_error": "In our tests on 61 crystals, our DFT code and VASP agreed within 0.05 eV on a centre and 1 point on a share nine times in ten, but another choice of orbitals often changes a share by 10 to 60% of itself, and typically moves a centre by 0.1 eV, or by 0.3 for an early metal's d and 0.7 for a metal's p."}, "notes": ["Our DFT code projects the states on free atoms' orbitals, made orthogonal by Löwdin's method, and our own script averages over energy, so counts and shares are approximate.", "A shell's centre is the mean energy of the middle 80% of its filled states, over all its element's atoms, and its marks are the means around their 10% and 90% points. Its count includes its share of the bonds, so a formally empty shell has one too.", "Energies are from the Fermi level, and states are counted down to −12 eV, or −17 for Sc 3d and Si 3p. A shell may have gaps between its marks, so its centre is a mean and needn't be a level. Weight in a distant band can pull a mark far out, and the centre too.", "Densities of states are of both spins, and are converged to about 5%, except beside narrow peaks and in dips. Those at the Fermi level are averaged over about 0.1 eV, so beside a steep edge they take in its tail.", "The rest of the states lies in shells that aren't named, such as most elements' outer s, or in no orbital, as between the atoms. Most metals' empty p shells aren't projected on, so their neighbours' counts and shares take in part of that weight.", "The d shell of Sc is wide enough to take in part of the neighbours' states, so its weight in the filled states and at the Fermi level can be too high.", "The remaining notes are on the crystal's structure and ground state.", "r²SCAN puts the magnetic metals Cr, Fe and Co too low in energy beside many of their compounds, so one that has been made can seem unstable, most of all where that element is among its competing phases."], "values": {"filled_shells": {"Sc 3d": {"electrons_per_atom": 1.9, "centre_eV": -2.22, "lower_mark_eV": -6.8, "upper_mark_eV": -0.3}, "Co 3d": {"electrons_per_atom": 8.1, "centre_eV": -2.11, "lower_mark_eV": -4.1, "upper_mark_eV": -0.6}, "Si 3p": {"electrons_per_atom": 2.9, "centre_eV": -3.89, "lower_mark_eV": -8.4, "upper_mark_eV": -1.0}}, "states_at_the_fermi_level_per_eV_per_atom": 0.42, "mean_states_per_eV_per_atom_in_ranges_from_the_fermi_level": {"−1.5 to 0 eV": 0.66, "−0.3 to 0 eV": 0.57, "0 to 0.3 eV": 0.38, "0 to 1.5 eV": 0.26}, "shares_at_the_fermi_level_percent": {"Co 3d": 35, "Sc 3d": 29, "Si 3p": 28, "the rest": 9}, "states_at_the_fermi_level_per_eV_per_atom_of_its_element": {"Sc 3d": 0.61, "Co 3d": 0.73, "Si 3p": 0.19}}, "structure": {"cell": {"a": 3.82, "b": 20.688, "c": 3.808}, "sites": [["Sc", "4i", 0, 0.1687, 0], ["Co", "4j", 0, 0.3886, 0.5], ["Si", "4i", 0, 0.443, 0], ["Si", "4j", 0, 0.0572, 0.5], ["Si", "4j", 0, 0.2839, 0.5]], "relaxed_in": "r²SCAN", "starting_structure": "a calculated one, made by putting other elements into a structure from the Materials Project or the Crystallography Open Database and relaxing it with the learned potential PET-OMat"}, "ground_state": {"method": "r²SCAN", "program": "our DFT code", "energy_above_hull_meV_per_atom": 19, "magnetic_order": "none"}, "notes_on_the_results": {"notes": ["Within 1.5 eV of the Fermi level the density of states, per eV and atom and averaged over about 0.1 eV, is highest (0.88) at the lower end of that range. Within 1.5 eV of the Fermi level it is lowest (0.16) at +1.20 eV."]}, "run_times": {"this_property": ["Our DFT code, r²SCAN single point with density of states (10 atoms, 900 k-points, 5,508-point k-mesh for the density of states): 38 s on 16 vCPUs (AMD EPYC)."]}}